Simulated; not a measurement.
{"formula": "C12H8CdN2O3S2", "space_group": "P-1", "property": "refractive index and optical absorption", "method": {"name": "r²SCAN+rVV10 by independent particles, moved to HSE06's gap, without excitons, local fields, phonons or spin–orbit coupling", "program": "dft", "known_error": "In our tests on 54 crystals with direct gaps over 1.2 eV, it missed the refractive index measured below the gap by 3% on average, while Abbe numbers were about a quarter too high, and absorption near the edge was often only half the measured."}, "notes": ["Local fields would lower the index and the absorption most for light polarised perpendicular to its chains.", "The onsets share the error of HSE06's gap. In our tests on 150 semiconductors to which it gave 1 to 4 eV, HSE06 missed the measured gap by 0.3 eV on average, and was up to about 1 eV too narrow in ionic ones.", "Coordinates of k are in the reciprocal axes of the conventional cell.", "The remaining notes are on the crystal's structure and ground state.", "The gap in r²SCAN+rVV10 is typically 20 to 30% too narrow, by our tests."], "values": {"refractive_index_at_long_wavelengths": 1.95, "electronic_permittivity": 3.78, "refractive_index_at_589_nm": 2.03, "refractive_index_at_589_nm_by_polarisation": {"nearly perpendicular to the bc plane": 1.73, "at 30° from b": 2.04, "at 15° from c": 2.28}, "birefringence_at_long_wavelengths": 0.457, "birefringence_at_589_nm": 0.556, "abbe_number": 14, "onset_of_direct_absorption_at_1_per_μm_eV": 3.51, "onset_above_band_gap_eV": 0.17, "onset_of_direct_absorption_at_10_per_μm_eV": 3.72, "direct_absorption_at_589_nm_per_μm": 0, "efficiency_of_an_ideal_solar_cell_0.5_μm_thick_by_direct_absorption_percent": 1.1}, "structure": {"cell": {"a": 6.395, "b": 9.17, "c": 10.5, "alpha": 76.35, "beta": 83.51, "gamma": 83.22}, "sites": [["N", "2i", 0.2252, 0.1801, 0.3911], ["N", "2i", 0.2383, 0.1159, 0.1491], ["H", "2i", 0.1823, 0.3307, 0.5114], ["H", "2i", 0.2013, 0.1357, 0.718], ["H", "2i", 0.2054, 0.1837, 0.9517], ["H", "2i", 0.2472, 0.919, 0.9164], ["H", "2i", 0.2602, 0.8618, 0.7064], ["H", "2i", 0.3105, 0.7059, 0.105], ["H", "2i", 0.3218, 0.6732, 0.5674], ["H", "2i", 0.3472, 0.6158, 0.3469], ["Cd", "2i", 0.1983, 0.3553, 0.1878], ["C", "2i", 0.2072, 0.2122, 0.5085], ["C", "2i", 0.2182, 0.1011, 0.6253], ["C", "2i", 0.2316, 0.0865, 0.0322], ["C", "2i", 0.2512, 0.952, 0.6184], ["C", "2i", 0.2555, 0.9394, 0.013], ["C", "2i", 0.2553, 0.0344, 0.3825], ["C", "2i", 0.2654, 0.0007, 0.2547], ["C", "2i", 0.2713, 0.9145, 0.4947], ["C", "2i", 0.2894, 0.8204, 0.1182], ["C", "2i", 0.2941, 0.8486, 0.2439], ["C", "2i", 0.3061, 0.7627, 0.4798], ["C", "2i", 0.3186, 0.731, 0.3589], ["O", "2i", 0.1755, 0.6678, 0.8937], ["O", "2i", 0.3355, 0.4111, 0.9735], ["O", "2i", 0.4847, 0.5656, 0.7718], ["S", "2i", 0.0912, 0.454, 0.7526], ["S", "2i", 0.2881, 0.5326, 0.8579]], "relaxed_in": "r²SCAN+rVV10", "starting_structure": "a measured one from the Crystallography Open Database"}, "ground_state": {"method": "r²SCAN+rVV10", "program": "dft", "energy_above_hull_meV_per_atom": 218, "magnetic_order": "none"}, "notes_on_the_results": {"notes": ["Every transition is moved up by 0.85 eV, which makes the least direct gap 3.50 eV, as in HSE06. The band gap in HSE06 is 3.35 eV, and without phonons nothing is absorbed between the two.", "The transition across r²SCAN+rVV10's least direct gap, at a point near k = (0.33, 0.2, −0.13), is weak: its Kane energy 2|p|²/m is 0.08 eV, as a mean over polarisations. The first transition at that point whose mean Kane energy is 1 eV or more lies 0.80 eV higher.", "Some polarisation reaches 1 per μm at 3.50 eV, and at 3.71 eV all of them do, a spread of 0.21 eV. The first polarisation lies at 18° from b and the last perpendicular to the bc plane, 80° apart.", "Up to 11 eV, the mean ε₂, smoothed, has peaks of 5.0 at 4.9 eV, 2.8 at 5.9 eV and 2.9 at 8.0 eV."]}, "run_times": {"this_property": ["HSE06 single point with band energies (56 atoms, 18 k-points, bands at 8 k-points): 50 s on 32 vCPUs (AMD EPYC).", "r²SCAN+rVV10 single point with independent-particle optics, 2 runs (56 atoms, 36 k-points): 57 s (1 k-point for the optics, 80 empty bands) and 28 min (140 empty bands) on 16 vCPUs (AMD EPYC).", "Together these used 8.1 vCPU-hours."]}}